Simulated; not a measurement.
{"series": "on bare Cu(111): Ti(NMe₂)₄ loses one NMe₂ after another, the first as it arrives from the gas", "what_changes": "the number of ligands already lost", "about": "These values are gathered from the members' own records, and the series may have further members that aren't given here. A pair of members is compared in the methods that have both. The methods disagree on it if two put it in opposite orders, each by more than any stated margin, and it's otherwise too close to tell if one is within that margin. Signs are counted likewise. A percentage is null where the mean size is within the margin. Agreement between methods doesn't show that they're right.", "quantities": [{"quantity": "the barrier from the lowest earlier minimum on the surface to the saddle, in eV", "methods_and_checks": [{"for": ["0"], "about": "Plane-wave PAW DFT on slabs in the DFT code, with no zero-point terms. A learned potential proposed the structures, r²SCAN+rVV10 converged them, and any other method is a single point on those. This sort of step missed our check against measurements. Against 10 barriers from the gas to the dissociation of H₂, CH₄ and NH₃ on elemental metals, derived from experiments, r²SCAN+rVV10 was off by 0.34 eV on average (55% of their mean size), and too low in 9. Of 24 differences over 0.3 eV between those cases, r²SCAN+rVV10 had the right sign in 24, and was off by 0.26 eV (35%) on average. Most of the references are for a rigid face, where ours relaxes. That of H₂ on Ru is on the way in from the gas, where ours is a later saddle. No precursor was checked. RPBE has no dispersion term, so can put a state that dispersion binds, as it does a large adsorbed molecule, far too high. The methods' agreement is therefore also counted without it."}, {"for": ["1"], "about": "Plane-wave PAW DFT on slabs in the DFT code, with no zero-point terms. A learned potential proposed the structures, r²SCAN+rVV10 converged them, and any other method is a single point on those. This sort of step hasn't been checked against measurements. Where 17 of our saddles' energies from the gas were set against experiments, mostly for small molecules on silicon and metals, r²SCAN+rVV10 was off by 0.38 eV on average (70% of their mean size), and too low in 16. On the same structures the error was 0.30 eV (55%) in rev-vdW-DF2, 0.28 eV (51%) in RPBE. RPBE has no dispersion term, so can put a state that dispersion binds, as it does a large adsorbed molecule, far too high. The methods' agreement is therefore also counted without it."}], "members": [{"member": "0", "note": "Its own record lists a doubt.", "r²SCAN+rVV10": 0.68, "rev-vdW-DF2": 0.69, "RPBE": 0.8}, {"member": "1", "note": "Its own record lists a doubt. Its saddle is very loose, or another motion's.", "r²SCAN+rVV10": 1.52, "rev-vdW-DF2": 1.63, "RPBE": 2.07}], "agreement": {"margin": 0.03, "all methods but RPBE": {"on_each_member's_sign": {"agree": 2, "disagree": 0}, "on_each_pair's_order": {"agree": 1, "disagree": 0}}, "all methods": {"on_each_member's_sign": {"agree": 2, "disagree": 0}, "on_each_pair's_order": {"agree": 1, "disagree": 0}}, "rev-vdW-DF2 against r²SCAN+rVV10": {"on_each_member's_sign": {"agree": 2, "disagree": 0}, "on_each_pair's_order": {"agree": 1, "disagree": 0}, "mean_difference": 0.06, "mean_absolute_difference_as_percent_of_the_mean_size": 5.5, "mean_absolute_difference_in_changes_between_members_as_percent_of_their_mean_size": 11.9}, "RPBE against r²SCAN+rVV10": {"on_each_member's_sign": {"agree": 2, "disagree": 0}, "on_each_pair's_order": {"agree": 1, "disagree": 0}, "mean_difference": 0.335, "mean_absolute_difference_as_percent_of_the_mean_size": 30.5, "mean_absolute_difference_in_changes_between_members_as_percent_of_their_mean_size": 51.2}}}, {"quantity": "the largest rise on the whole way from the reactants to the products, any desorption included, in eV", "methods_and_checks": [{"for": ["0"], "about": "Plane-wave PAW DFT on slabs in the DFT code, with no zero-point terms. A learned potential proposed the structures, r²SCAN+rVV10 converged them, and any other method is a single point on those. This sort of step missed our check against measurements. Against 10 barriers from the gas to the dissociation of H₂, CH₄ and NH₃ on elemental metals, derived from experiments, r²SCAN+rVV10 was off by 0.34 eV on average (55% of their mean size), and too low in 9. Of 24 differences over 0.3 eV between those cases, r²SCAN+rVV10 had the right sign in 24, and was off by 0.26 eV (35%) on average. Most of the references are for a rigid face, where ours relaxes. That of H₂ on Ru is on the way in from the gas, where ours is a later saddle. No precursor was checked. RPBE has no dispersion term, so can put a state that dispersion binds, as it does a large adsorbed molecule, far too high. The methods' agreement is therefore also counted without it."}, {"for": ["1"], "about": "Plane-wave PAW DFT on slabs in the DFT code, with no zero-point terms. A learned potential proposed the structures, r²SCAN+rVV10 converged them, and any other method is a single point on those. This sort of step hasn't been checked against measurements. Where 17 of our saddles' energies from the gas were set against experiments, mostly for small molecules on silicon and metals, r²SCAN+rVV10 was off by 0.38 eV on average (70% of their mean size), and too low in 16. On the same structures the error was 0.30 eV (55%) in rev-vdW-DF2, 0.28 eV (51%) in RPBE. RPBE has no dispersion term, so can put a state that dispersion binds, as it does a large adsorbed molecule, far too high. The methods' agreement is therefore also counted without it."}], "members": [{"member": "0", "note": "Its own record lists a doubt.", "r²SCAN+rVV10": 0.68, "rev-vdW-DF2": 0.69, "RPBE": 2.59}, {"member": "1", "note": "Its own record lists a doubt. Its saddle is very loose, or another motion's.", "r²SCAN+rVV10": 1.52, "rev-vdW-DF2": 1.63, "RPBE": 2.07}], "agreement": {"margin": 0.03, "all methods but RPBE": {"on_each_member's_sign": {"agree": 2, "disagree": 0}, "on_each_pair's_order": {"agree": 1, "disagree": 0}}, "all methods": {"on_each_member's_sign": {"agree": 2, "disagree": 0}, "on_each_pair's_order": {"agree": 0, "disagree": 1}}, "rev-vdW-DF2 against r²SCAN+rVV10": {"on_each_member's_sign": {"agree": 2, "disagree": 0}, "on_each_pair's_order": {"agree": 1, "disagree": 0}, "mean_difference": 0.06, "mean_absolute_difference_as_percent_of_the_mean_size": 5.5, "mean_absolute_difference_in_changes_between_members_as_percent_of_their_mean_size": 11.9}, "RPBE against r²SCAN+rVV10": {"on_each_member's_sign": {"agree": 2, "disagree": 0}, "on_each_pair's_order": {"agree": 0, "disagree": 1}, "mean_difference": 1.23, "mean_absolute_difference_as_percent_of_the_mean_size": 111.8, "mean_absolute_difference_in_changes_between_members_as_percent_of_their_mean_size": 161.9}}}, {"quantity": "the reaction energy, in eV", "methods_and_checks": [{"for": ["0"], "about": "Plane-wave PAW DFT on slabs in the DFT code, with no zero-point terms. A learned potential proposed the structures, r²SCAN+rVV10 converged them, and any other method is a single point on those. This sort of step missed our check against measurements. Against 10 barriers from the gas to the dissociation of H₂, CH₄ and NH₃ on elemental metals, derived from experiments, r²SCAN+rVV10 was off by 0.34 eV on average (55% of their mean size), and too low in 9. Of 24 differences over 0.3 eV between those cases, r²SCAN+rVV10 had the right sign in 24, and was off by 0.26 eV (35%) on average. Most of the references are for a rigid face, where ours relaxes. That of H₂ on Ru is on the way in from the gas, where ours is a later saddle. No precursor was checked. RPBE has no dispersion term, so can put a state that dispersion binds, as it does a large adsorbed molecule, far too high. The methods' agreement is therefore also counted without it."}, {"for": ["1"], "about": "Plane-wave PAW DFT on slabs in the DFT code, with no zero-point terms. A learned potential proposed the structures, r²SCAN+rVV10 converged them, and any other method is a single point on those. This sort of step hasn't been checked against measurements. Where 17 of our saddles' energies from the gas were set against experiments, mostly for small molecules on silicon and metals, r²SCAN+rVV10 was off by 0.38 eV on average (70% of their mean size), and too low in 16. On the same structures the error was 0.30 eV (55%) in rev-vdW-DF2, 0.28 eV (51%) in RPBE. RPBE has no dispersion term, so can put a state that dispersion binds, as it does a large adsorbed molecule, far too high. The methods' agreement is therefore also counted without it."}], "members": [{"member": "0", "note": "Its own record lists a doubt.", "r²SCAN+rVV10": -1.33, "rev-vdW-DF2": -0.8, "RPBE": 1.81}, {"member": "1", "note": "Its own record lists a doubt.", "r²SCAN+rVV10": 1.41, "rev-vdW-DF2": 1.54, "RPBE": 2.02}], "agreement": {"margin": 0.03, "all methods but RPBE": {"on_each_member's_sign": {"agree": 2, "disagree": 0}, "on_each_pair's_order": {"agree": 1, "disagree": 0}}, "all methods": {"on_each_member's_sign": {"agree": 1, "disagree": 1}, "on_each_pair's_order": {"agree": 1, "disagree": 0}}, "rev-vdW-DF2 against r²SCAN+rVV10": {"on_each_member's_sign": {"agree": 2, "disagree": 0}, "on_each_pair's_order": {"agree": 1, "disagree": 0}, "mean_difference": 0.33, "mean_absolute_difference_as_percent_of_the_mean_size": 24.1, "mean_absolute_difference_in_changes_between_members_as_percent_of_their_mean_size": 14.6}, "RPBE against r²SCAN+rVV10": {"on_each_member's_sign": {"agree": 1, "disagree": 1}, "on_each_pair's_order": {"agree": 1, "disagree": 0}, "mean_difference": 1.88, "mean_absolute_difference_as_percent_of_the_mean_size": 136.9, "mean_absolute_difference_in_changes_between_members_as_percent_of_their_mean_size": 92.3}}}]}